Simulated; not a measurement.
{"formula": "Bi4VTe7", "space_group": "P-3m1", "property": "orbital make-up of the electronic states", "method": {"name": "r²SCAN+rVV10, with Löwdin's projections of the states", "program": "our DFT code", "known_error": "In our tests on 61 crystals, our DFT code and VASP agreed within 0.05 eV on a centre and 1 point on a share nine times in ten, but another choice of orbitals often changes a share by 10 to 60% of itself, and typically moves a centre by 0.1 eV, or by 0.3 for an early metal's d and 0.7 for a metal's p."}, "notes": ["Our DFT code projects the states on free atoms' orbitals, made orthogonal by Löwdin's method, and our own script averages over energy, so counts and shares are approximate.", "A shell's centre is the mean energy of the middle 80% of its filled states, over all its element's atoms, and its marks are the means around their 10% and 90% points. Its count includes its share of the bonds, so a formally empty shell has one too.", "Energies are from the valence-band top, and states are counted down to −17 eV. A shell may have gaps between its marks, so its centre is a mean and needn't be a level. Weight in a distant band can pull a mark far out, and the centre too.", "The shares of the highest filled and the lowest empty state are means over any states that are degenerate with them. Those within 0.3 eV can differ, since a flatter band nearby can outweigh that state.", "The rest of the states lies in shells that aren't named, such as most elements' outer s, or in no orbital, as between the atoms. Most metals' empty p shells aren't projected on, so their neighbours' counts and shares take in part of that weight.", "These states are calculated without spin–orbit coupling, which would split Bi 6p and Te 5p, and could mix or swap the make-up of the band edges.", "The remaining notes are on the crystal's structure and ground state.", "Without spin–orbit coupling, the gap in r²SCAN+rVV10 of a compound of Pb, Bi or Po can be far wider than the real one, as it is in PbTe and Bi₂Te₃.", "With spin–orbit coupling a gap in r²SCAN+rVV10 is usually too narrow, so it needn't be nearer the real one than the gap without.", "r²SCAN+rVV10 can choose the wrong magnetic order, or give one to a crystal that really has none."], "caution": "The crystal's structure or ground state is in some doubt; see the notes after the results.", "values": {"filled_shells": {"Bi 6s": {"electrons_per_atom": 2.0, "centre_eV": -11.3, "lower_mark_eV": -13.4, "upper_mark_eV": -5.2}, "Bi 6p": {"electrons_per_atom": 2.6, "centre_eV": null, "lower_mark_eV": null, "upper_mark_eV": -2.2}, "V 3d": {"electrons_per_atom": 3.8, "centre_eV": -0.84, "lower_mark_eV": -3.0, "upper_mark_eV": -0.2}, "Te 5s": {"electrons_per_atom": 1.9, "centre_eV": -11.21, "lower_mark_eV": -12.9, "upper_mark_eV": -8.2}, "Te 5p": {"electrons_per_atom": 4.4, "centre_eV": -2.77, "lower_mark_eV": -5.2, "upper_mark_eV": -1.2}}, "shares_within_0.3_eV_of_the_valence_band_top_percent": {"V 3d": 75, "Te 5p": 20, "Bi 6p": 2, "Bi 6s": 1, "the rest": 2}, "shares_within_0.3_eV_of_the_conduction_band_bottom_percent": {"Bi 6p": 63, "Te 5p": 20, "Te 5s": 7, "V 3d": 5, "Bi 6s": 1, "the rest": 4}, "shares_of_the_highest_filled_state_percent": {"V 3d": 63, "Te 5p": 30, "Bi 6p": 3, "Bi 6s": 2, "the rest": 2}, "shares_of_the_lowest_empty_state_percent": {"Bi 6p": 63, "Te 5s": 19, "Te 5p": 12, "Bi 6s": 2, "the rest": 5}, "other_spins_edge_below_the_valence_band_top_eV": 0.35, "other_spins_edge_above_the_conduction_band_bottom_eV": 0.01, "top_and_bottom_have_opposite_spins": false}, "structure": {"cell": {"a": 4.337, "c": 24.311}, "sites": [["Bi", "2d", "1/3", "2/3", 0.1478], ["Bi", "2d", "1/3", "2/3", 0.4151], ["V", "1a", 0, 0, 0], ["Te", "1b", 0, 0, 0.5], ["Te", "2c", 0, 0, 0.2185], ["Te", "2d", "1/3", "2/3", 0.6564], ["Te", "2d", "1/3", "2/3", 0.9401]], "relaxed_in": "r²SCAN+rVV10", "starting_structure": "a calculated one from the Open Quantum Materials Database"}, "ground_state": {"method": "r²SCAN+rVV10", "program": "our DFT code", "energy_above_hull_meV_per_atom": 23, "magnetic_order": "ferromagnetic", "kind_of_order_is_decided_in_this_method": false}, "notes_on_the_results": {"notes": ["Part of Bi 6p lies far down, among the s bands, which pull its lower mark down to −9.6 eV, and can pull its centre too, which comes out at −4.11 eV, so neither is given as a value.", "The remaining notes are on the crystal's structure and ground state.", "The magnetic order is undecided, since the lowest states are too close to rank with confidence."]}, "run_times": {"this_property": ["Our DFT code, r²SCAN+rVV10 single point with density of states (12 atoms, 192 k-points, 675-point k-mesh for the density of states, spin-polarised): 69 s on 16 vCPUs (AMD EPYC)."]}}